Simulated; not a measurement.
{"material": "Ti(0001) on SrO(110) (rock salt structure)", "family": "metal films on oxides and halides", "design": {"metal": "Ti(0001)", "substrate": "SrO(110)"}, "interface": "Ti(0001) on SrO(110) (rock salt structure)", "metal_structure": "hcp", "model": "A clean film on a clean face, at 0 K. It is strained to a common cell with at least six of its atoms to a layer, and never to a smaller one or a multiple of that, even where the two lattices match, so it usually meets the face at many different sites. The work of adhesion is the work to part them, or twice the metal's surface energy if that is less. The contact angle follows from it by the Young–Dupré equation.", "method": "r²SCAN+rVV10 with PAW at 450 eV, in the DFT code. The learned potential PET-MAD searched for the face's reconstruction and the film's placing, and DFT relaxed the lowest that it found, with the ceramic's lower half held and the film's outer layers rigid. There is no dipole correction. Each material's crystal and surface energy, and an insulator's band edges, were calculated once beforehand, and aren't among this design's timed runs.", "check_against_measurements": {"summary": "The work of adhesion was compared with published wetting, mostly read at second hand (Harding 1970, Ogino 1973, Li 1992, Gladkikh 2015, and others). Nearly all is of liquid drops, whose works were divided by 0.78, the median ratio of the liquids' measured tensions to the calculated surface energies. On 46 pairs, changes were 0.73 J/m² off, against 0.84 for predicting none, but changes of substrate alone were no better than predicting none, and Fe, Co and Ni on silica came out about 1 J/m² too low. So the least change is supported only for a change of metal. A single contact angle, fitted to all pairs, does better, at 0.60. Pairs that reacted in the laboratory were left out, though some are allowed here, such as Ti on MgO. The angle was not scored, and the height and the barrier are unchecked. Three pairs that were found later, on Y₂O₃ and BaTiO₃, were missed by 0.4 to 0.6 J/m², and leave those figures nearly as they are. Only 16 of the listed crystals were compared, so the rest are unchecked, as are films of Sb, Bi and compounds.", "properties": {"work of adhesion": {"bar": "missed, with an error in a change of 0.73 J/m² where at most 0.45 was allowed, and 73% of signs right where 80% were needed", "least_change_taken_as_resolved": "0.8 J/m²"}}, "failed": {"a work of adhesion's change between two substrates": "an error in a change of 0.68 J/m², against a bar of 0.45 and 0.60 for predicting no change"}}, "warnings": ["A barrier below about 1 eV may be no barrier at all, since r²SCAN's Fermi level stops near its own conduction edge, which lies up to 0.8 eV below HSE06's."], "work_of_adhesion_J_per_m2": 2.31, "work_to_part_J_per_m2": 2.31, "work_to_part_before_sides_relax_J_per_m2": 3.32, "work_to_part_by_PET_MAD_J_per_m2": 2.15, "given_back_as_sides_relax_J_per_m2": {"film": 0.75, "ceramic": 0.26}, "contact_angle_degrees": 92, "metal_surface_energy_J_per_m2": 2.4, "ceramic_surface_energy_mean_of_both_faces_J_per_m2": 1.51, "first_layer_above_highest_ceramic_atom_angstrom": 2.09, "first_layer_to_nearest_ceramic_atom": {"Ti–O": {"least_angstrom": 1.9, "mean_angstrom": 2.97, "film_atoms": 10, "film_atoms_near_the_least": 4, "near_means_within_angstrom": 0.35}, "Ti–Sr": {"least_angstrom": 3.01, "mean_angstrom": 3.27, "film_atoms": 10, "film_atoms_near_the_least": 8, "near_means_within_angstrom": 0.35}}, "in_the_top_angstrom_of_a_cell_of_the_bare_face": "1 Sr and 1 O", "area_angstrom2": 74.7, "film_principal_strains": [0.0136, -0.0069], "angle_as_laid_between_film_shortest_in_plane_bond_and_face_shortest_repeat_degrees": 0.0, "k_mesh": [5, 2, 1], "electron_barrier_with_HSE06_edges_eV": 0.62, "ceramic_HSE06_gap_on_its_mesh_eV": 4.79, "barrier_range_over_the_middle_atoms_eV": 0.93, "barrier_definition": "The bulk's HSE06 conduction edge, lined up on the electrostatic potential at the slab's middle atoms, less the slab's r²SCAN+rVV10 Fermi level. The range is the span of those atoms' line-ups. That span is between single sites of a thin, relaxed slab, and isn't the mean's error. In 173 test designs the innermost atoms alone moved the mean by at most about 0.25 eV.", "bulk_HSE06_and_r2SCAN_edges_seconds_on_16_CPUs": 6, "structure_relaxed_by_PET_MAD": {"cell_angstrom": [[0.0, 5.14, 0.0], [-14.539, 0.0, 0.0], [0.0, 0.0, 27.707]], "elements": ["O", "O", "O", "O", "Sr", "Sr", "Sr", "Sr", "O", "O", "O", "O", "Sr", "Sr", "Sr", "Sr", "O", "O", "O", "O", "Sr", "Sr", "Sr", "Sr", "O", "O", "O", "O", "Sr", "Sr", "Sr", "Sr", "O", "O", "O", "O", "Sr", "Sr", "Sr", "Sr", "Ti", "Ti", "Ti", "Ti", "Ti", "Ti", "Ti", "Ti", "Ti", "Ti", "Ti", "Ti", "Ti", "Ti", "Ti", "Ti", "Ti", "Ti", "Ti", "Ti", "Ti", "Ti", "Ti", "Ti", "Ti", "Ti", "Ti", "Ti", "Ti", "Ti", "Ti", "Ti", "Ti", "Ti", "Ti", "Ti", "Ti", "Ti", "Ti", "Ti"], "positions_angstrom": [[-10.905, 2.57, 5.587], [-7.27, 2.57, 5.587], [-3.635, 2.57, 5.587], [-0.0, 2.57, 5.587], [-10.905, 5.14, 5.5], [-7.271, 5.14, 5.5], [-3.636, 5.14, 5.5], [-0.001, 5.14, 5.5], [-9.088, 5.14, 7.137], [-5.453, 5.14, 7.137], [-1.818, 5.14, 7.137], [-12.723, 5.14, 7.137], [-9.088, 2.57, 7.178], [-5.453, 2.57, 7.178], [-1.818, 2.57, 7.178], [-12.722, 2.57, 7.178], [-10.904, 2.57, 9.046], [-7.27, 2.57, 9.046], [-3.635, 2.57, 9.046], [0.0, 2.57, 9.046], [-10.904, 0.0, 9.046], [-7.27, 0.0, 9.046], [-3.635, 0.0, 9.046], [0.0, 0.0, 9.046], [-9.048, -0.002, 10.873], [-5.48, -0.001, 10.87], [-1.844, 0.0, 10.838], [-12.718, 0.001, 10.816], [-9.095, 2.571, 10.842], [-5.441, 2.572, 10.835], [-1.807, 2.573, 10.842], [-12.732, 2.572, 10.829], [-11.0, 2.576, 12.676], [-7.221, 2.566, 13.044], [-3.554, 2.58, 12.757], [0.031, 2.582, 12.667], [-10.905, 0.002, 12.54], [-7.248, -0.003, 12.672], [-3.659, 0.004, 12.583], [0.0, 0.0, 12.522], [-15.905, 5.216, 15.473], [-14.417, 7.682, 14.566], [-18.797, 5.198, 15.574], [-17.481, 7.689, 14.6], [-21.623, 5.175, 15.702], [-20.32, 7.68, 14.733], [-24.497, 5.182, 15.523], [-22.963, 7.676, 14.739], [-27.438, 5.218, 15.461], [-25.882, 7.685, 14.565], [-17.268, 5.707, 17.668], [-15.846, 8.201, 17.296], [-20.152, 5.719, 17.734], [-18.769, 8.179, 17.302], [-23.153, 5.712, 17.712], [-21.656, 8.118, 17.35], [-26.023, 5.702, 17.646], [-24.557, 8.194, 17.324], [-14.383, 5.701, 17.624], [-27.472, 8.193, 17.292], [-15.831, 4.736, 19.894], [-14.377, 7.306, 19.894], [-18.739, 4.736, 19.894], [-17.285, 7.306, 19.894], [-21.646, 4.736, 19.894], [-20.192, 7.306, 19.894], [-24.554, 4.736, 19.894], [-23.1, 7.306, 19.894], [-27.462, 4.736, 19.894], [-26.008, 7.306, 19.894], [-17.285, 5.593, 22.207], [-15.831, 8.163, 22.207], [-20.192, 5.593, 22.207], [-18.739, 8.163, 22.207], [-23.1, 5.593, 22.207], [-21.646, 8.163, 22.207], [-26.008, 5.593, 22.207], [-24.554, 8.163, 22.207], [-14.377, 5.593, 22.207], [-27.462, 8.163, 22.207]]}, "structure_relaxed_by_DFT": {"cell_angstrom": [[0.0, 5.14, 0.0], [-14.539, 0.0, 0.0], [0.0, 0.0, 27.707]], "elements": ["O", "O", "O", "O", "Sr", "Sr", "Sr", "Sr", "O", "O", "O", "O", "Sr", "Sr", "Sr", "Sr", "O", "O", "O", "O", "Sr", "Sr", "Sr", "Sr", "O", "O", "O", "O", "Sr", "Sr", "Sr", "Sr", "O", "O", "O", "O", "Sr", "Sr", "Sr", "Sr", "Ti", "Ti", "Ti", "Ti", "Ti", "Ti", "Ti", "Ti", "Ti", "Ti", "Ti", "Ti", "Ti", "Ti", "Ti", "Ti", "Ti", "Ti", "Ti", "Ti", "Ti", "Ti", "Ti", "Ti", "Ti", "Ti", "Ti", "Ti", "Ti", "Ti", "Ti", "Ti", "Ti", "Ti", "Ti", "Ti", "Ti", "Ti", "Ti", "Ti"], "positions_angstrom": [[-10.905, 2.57, 5.587], [-7.27, 2.57, 5.587], [-3.635, 2.57, 5.587], [-0.0, 2.57, 5.587], [-10.905, 5.14, 5.5], [-7.271, 5.14, 5.5], [-3.636, 5.14, 5.5], [-0.001, 5.14, 5.5], [-9.088, 5.14, 7.137], [-5.453, 5.14, 7.137], [-1.818, 5.14, 7.137], [-12.723, 5.14, 7.137], [-9.088, 2.57, 7.178], [-5.453, 2.57, 7.178], [-1.818, 2.57, 7.178], [-12.722, 2.57, 7.178], [-10.904, 2.57, 9.046], [-7.27, 2.57, 9.046], [-3.635, 2.57, 9.046], [0.0, 2.57, 9.046], [-10.904, 0.0, 9.046], [-7.27, 0.0, 9.046], [-3.635, 0.0, 9.046], [0.0, 0.0, 9.046], [-9.055, 0.008, 10.816], [-5.469, 0.008, 10.821], [-1.832, 0.011, 10.786], [-12.715, 0.012, 10.78], [-9.088, 2.58, 10.874], [-5.441, 2.58, 10.863], [-1.804, 2.581, 10.847], [-12.726, 2.582, 10.842], [-10.987, 2.606, 12.653], [-7.268, 2.602, 12.959], [-3.527, 2.604, 12.706], [0.027, 2.609, 12.633], [-10.897, 0.029, 12.522], [-7.257, 0.009, 12.643], [-3.641, 0.025, 12.554], [-0.002, 0.025, 12.502], [-15.902, 5.264, 15.438], [-14.426, 7.725, 14.529], [-18.817, 5.225, 15.525], [-17.483, 7.727, 14.556], [-21.662, 5.268, 15.646], [-20.33, 7.699, 14.724], [-24.506, 5.192, 15.475], [-22.972, 7.693, 14.675], [-27.46, 5.248, 15.424], [-25.893, 7.734, 14.536], [-17.291, 5.624, 17.639], [-15.86, 8.143, 17.265], [-20.178, 5.653, 17.689], [-18.776, 8.134, 17.284], [-23.168, 5.643, 17.68], [-21.666, 8.116, 17.322], [-26.034, 5.621, 17.618], [-24.568, 8.144, 17.292], [-14.399, 5.622, 17.609], [-27.479, 8.14, 17.266], [-15.847, 4.69, 19.844], [-14.393, 7.26, 19.844], [-18.754, 4.69, 19.844], [-17.3, 7.26, 19.844], [-21.662, 4.69, 19.844], [-20.208, 7.26, 19.844], [-24.57, 4.69, 19.844], [-23.116, 7.26, 19.844], [-27.478, 4.69, 19.844], [-26.024, 7.26, 19.844], [-17.3, 5.547, 22.157], [-15.847, 8.117, 22.157], [-20.208, 5.547, 22.157], [-18.754, 8.117, 22.157], [-23.116, 5.547, 22.157], [-21.662, 8.117, 22.157], [-26.024, 5.547, 22.157], [-24.57, 8.117, 22.157], [-14.393, 5.547, 22.157], [-27.478, 8.117, 22.157]]}, "notes_on_the_results": {"warnings": ["The ceramic's top, from which the height is taken, is at its highest O, and 0.37 Å above the bare face's. Of the atoms in its outer 1 Å, 4 of 4 O have risen by 0.13 to 0.46 Å. The rest have kept their heights within 0.1 Å."]}, "run_times": ["search of a film's placings with PET-MAD (80 atoms): 38 s on 16 vCPUs (AMD EPYC).", "r²SCAN+rVV10 relaxation of a slab, 5 runs (40 to 80 atoms): 34 to 834 s each on 16 vCPUs (AMD EPYC, Intel Xeon).", "r²SCAN+rVV10 levels of a slab (80 atoms): 74 s on 16 vCPUs (AMD EPYC)."]}